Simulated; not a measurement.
{"formula": "TiW3N4", "space_group": "Pm-3m", "property": "band gap", "method": {"name": "HSE06, without phonons or spin–orbit coupling", "program": "dft", "known_error": "In our tests HSE06 closed several narrow gaps, of up to 0.3 eV, and an optical one of 0.75 eV. A zero can also be false where the real crystal has a lower symmetry."}, "notes": ["The calculation keeps the crystal's symmetry, so it could miss a gap that needs orbitals or charges to order, or atoms to pair."], "values": {"band_gap_eV": 0.0, "band_gap_with_spin_orbit_eV": null}, "structure": {"cell": {"a": 4.305}, "sites": [["Ti", "1a", 0, 0, 0], ["W", "3c", 0, 0.5, 0.5], ["N", "1b", 0.5, 0.5, 0.5], ["N", "3d", 0.5, 0, 0]], "relaxed_in": "r²SCAN", "starting_structure": "an ordered model of a disordered alloy, made by putting other elements into a structure from the Materials Project or the Crystallography Open Database and relaxing it with the learned potential PET-OMat"}, "ground_state": {"method": "r²SCAN", "program": "dft", "energy_above_hull_meV_per_atom": 534, "band_gap_eV": 0.0, "band_gap_with_spin_orbit_eV": 0.0, "magnetic_order": "none"}, "notes_on_the_results": {"notes": ["HSE06 with spin–orbit coupling wasn't run, since so plain a metal would have no gap with it either."]}, "run_times": {"this_property": ["HSE06 single point with band energies (8 atoms, 256 k-points, bands at 2 k-points): 43 s on 16 vCPUs (AMD EPYC).", "HSE06 single point (8 atoms, 256 k-points): 19 s on 16 vCPUs (AMD EPYC).", "Together these used 17 vCPU-minutes."]}}